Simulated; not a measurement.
{"formula": "Sr3GeSe4", "space_group": "Pmm2", "property": "dielectric response", "method": {"name": "r²SCAN perturbation theory for the field, and r²SCAN+rVV10 finite displacements for the vibrations, at 0 K", "program": "dft", "known_error": "In our tests against measurements, in r²SCAN, electronic permittivities of main-group and closed-shell compounds were typically 4% too high (65 crystals), and static ones over 40 were from 6 to 130% too high, the largest worst (8, mostly measured at room temperature)."}, "notes": ["In our tests on crystals that have gaps under 1.5 eV and no Pb or Bi, the electronic permittivity was up to 40% off.", "The indices and the reflectance, at normal incidence, hold well below the gap and above the vibrations, and the polarisability is by Clausius and Mossotti's relation. A single permittivity is a mean over directions, and the single index and the reflectance follow from the mean electronic permittivity. The principal indices are listed lowest first, and the birefringence is their spread.", "Tensors have x along a and y in the plane of a and b, and a Born tensor is that of the atom at its site's listed position, with a row for each direction of the field. An element's sites are numbered in the structure's order.", "The listed frequencies are harmonic, at Γ and transverse, with each degenerate set given once. Stability away from Γ wasn't calculated.", "The static permittivity is for a cell that keeps its shape, so it leaves out any part from a piezoelectric strain.", "The remaining notes are on the crystal's structure and ground state.", "The gap in r²SCAN+rVV10 is typically 20 to 30% too narrow, by our tests."], "caution": "Some of these results are doubtful; see the notes after them.", "values": {"static_permittivity": 62.4, "electronic_permittivity": 6.66, "ionic_permittivity": 55.8, "refractive_index": 2.58, "principal_refractive_indices": [2.454, 2.501, 2.778], "birefringence": 0.324, "reflectance_below_the_gap": 0.195, "electronic_polarisability_Å3_per_formula_unit": 36.2, "static_permittivity_tensor": [[47.0, 0, 0], [0, 130, 0], [0, 0, 10.5]], "electronic_permittivity_tensor": [[7.72, 0, 0], [0, 6.25, 0], [0, 0, 6.02]], "born_charges_e": [{"site": "Sr1", "mean": 2.58, "tensor": [[2.34, 0, 0], [0, 2.97, 0], [0, 0, 2.41]]}, {"site": "Sr2", "mean": 2.27, "tensor": [[2.23, 0, 0], [0, 2.17, -0.05], [0, -0.28, 2.42]]}, {"site": "Ge", "mean": 3.13, "tensor": [[4.53, 0, 0], [0, 3.61, 0], [0, 0, 1.25]]}, {"site": "Se1", "mean": -2.51, "tensor": [[-2.32, 0, 0], [0, -2.83, 0], [0, 0, -2.38]]}, {"site": "Se2", "mean": -2.67, "tensor": [[-4.73, 0, 0], [0, -1.52, 0], [0, 0, -1.75]]}, {"site": "Se3", "mean": -2.54, "tensor": [[-2.14, 0, 0], [0, -3.28, -0.02], [0, -0.18, -2.19]]}], "infrared_active_frequencies_cm-1": [30, 44, 44, 45, 59, 63, 63, 101, 112, 118, 153, 153, 156, 157, 157, 157, 159, 167, 186], "permittivity_that_each_adds": [40.0, 0.08, 3.67, 0.21, 4.07, 4.2, 0.03, 0.13, 0.02, 0.45, 0.28, 0.88, 0.85, 0.27, 0.03, 0.06, 0.02, 0.32, 0.17], "other_optical_frequencies_cm-1": [45, 156], "highest_polar_longitudinal_frequency_cm-1": 209}, "structure": {"cell": {"a": 4.287, "b": 12.236, "c": 4.424}, "sites": [["Sr", "1a", 0, 0, 0], ["Sr", "2h", 0.5, 0.2553, 0.4967], ["Ge", "1b", 0, 0.5, 0.0299], ["Se", "1c", 0.5, 0, 0.4996], ["Se", "1d", 0.5, 0.5, 0.3894], ["Se", "2g", 0, 0.2581, 0.9977]], "relaxed_in": "r²SCAN+rVV10", "starting_structure": "a calculated one from the Open Quantum Materials Database"}, "ground_state": {"method": "r²SCAN+rVV10", "program": "dft", "energy_above_hull_meV_per_atom": 69, "magnetic_order": "none"}, "notes_on_the_results": {"notes": ["The least direct gap is only 1.44 eV in r²SCAN+rVV10, whose gaps are usually too narrow, so the electronic permittivity and the figures that grow with it may be too large. In our tests r²SCAN's ε∞ was 7% above measurement in GaAs, but 29% in Cu₂O, whose band edge has d states.", "Of the 55.8 that the ions add to the mean permittivity, 40.0 comes from the vibration at 30 cm⁻¹ (kinetic energy 62% Ge and 37% Se). The polar vibrations' mean frequency, weighted by what each adds and taken over inverse squares, is 33 cm⁻¹.", "The lowest optical vibration's kinetic energy is 62% Ge and 37% Se, and the highest one's 68% Se and 26% Sr.", "The remaining notes are on the crystal's structure and ground state.", "The crystal's relaxation began in space group Pm with 8 atoms in the primitive cell, and ended within 0.03 Å of the higher symmetry of space group Pmm2.", "Another structure of this formula, one from Alexandria in space group Pmn2_1, lies 19 meV per atom below the crystal."]}, "run_times": {"this_property": ["r²SCAN+rVV10 finite-difference Γ-point phonons with their ground state (8 atoms, 100 k-points): 4.5 min on 16 vCPUs (Intel Xeon).", "r²SCAN DFPT permittivity and Born charges with their ground state (8 atoms, 100 k-points, 528-point k-mesh for the density and further k-points of its own for the field's response): 3.0 min on 16 vCPUs (Intel Xeon).", "Together these used 2.0 vCPU-hours."]}}